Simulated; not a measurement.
{"series": "Ions by the loss of F from PH₃₋ₙFₙ, in the gas", "what_changes": "the number of H ligands that F replaces, n", "about": "These values are gathered from the members' own records, and the series may have further members that aren't given here. A pair of members is compared in the methods that have both. The methods disagree on it if two put it in opposite orders, each by more than any stated margin, and it's otherwise too close to tell if one is within that margin. Signs are counted likewise. A percentage is null where the mean size is within the margin. Agreement between methods doesn't show that they're right.", "quantities": [{"quantity": "the threshold at 0 K of dissociative attachment, with the electron on what is lost, in eV", "methods_and_checks": ["A threshold is the least energy that an electron has to bring for the parts at rest, with no barrier or resonance calculated, and a negative one means that the step gives out energy. Single points in PySCF, in a triple-zeta basis with diffuse functions (quadruple zeta for CCSD(T)), on ωB97X-D3(BJ) structures, with a shared spin–orbit shift and, unless the value is vertical, zero-point energy. A member may never have been made. Each ion has the lowest form that any start reached. Other isomers weren't searched for, and may lie lower. Thresholds of attachment aren't checked against measurements."], "members": [{"member": "e⁻ + PH2F → PH2 + F⁻", "ωB97M-V": 1.46, "PBE0-D3(BJ)": 1.36, "r²SCAN-D4": 1.32, "B2GP-PLYP-D3(BJ)": 1.31, "CCSD(T)": 1.36}, {"member": "e⁻ + PHF2 → PHF + F⁻", "ωB97M-V": 1.91, "PBE0-D3(BJ)": 1.8, "r²SCAN-D4": 1.8, "B2GP-PLYP-D3(BJ)": 1.76, "CCSD(T)": 1.85}, {"member": "e⁻ + PF3 → PF2 + F⁻", "ωB97M-V": 2.32, "PBE0-D3(BJ)": 2.2, "r²SCAN-D4": 2.23, "B2GP-PLYP-D3(BJ)": 2.17, "CCSD(T)": 2.3}], "agreement": {"margin": 0.05, "all methods": {"on_each_member's_sign": {"agree": 3, "disagree": 0}, "on_each_pair's_order": {"agree": 3, "disagree": 0}}, "PBE0-D3(BJ) against ωB97M-V": {"on_each_member's_sign": {"agree": 3, "disagree": 0}, "on_each_pair's_order": {"agree": 3, "disagree": 0}, "mean_difference": -0.11, "mean_absolute_difference_as_percent_of_the_mean_size": 5.8, "mean_absolute_difference_in_changes_between_members_as_percent_of_their_mean_size": 2.3}, "r²SCAN-D4 against ωB97M-V": {"on_each_member's_sign": {"agree": 3, "disagree": 0}, "on_each_pair's_order": {"agree": 3, "disagree": 0}, "mean_difference": -0.113, "mean_absolute_difference_as_percent_of_the_mean_size": 6.0, "mean_absolute_difference_in_changes_between_members_as_percent_of_their_mean_size": 5.8}, "B2GP-PLYP-D3(BJ) against ωB97M-V": {"on_each_member's_sign": {"agree": 3, "disagree": 0}, "on_each_pair's_order": {"agree": 3, "disagree": 0}, "mean_difference": -0.15, "mean_absolute_difference_as_percent_of_the_mean_size": 7.9, "mean_absolute_difference_in_changes_between_members_as_percent_of_their_mean_size": 0.0}, "CCSD(T) against ωB97M-V": {"on_each_member's_sign": {"agree": 3, "disagree": 0}, "on_each_pair's_order": {"agree": 3, "disagree": 0}, "mean_difference": -0.06, "mean_absolute_difference_as_percent_of_the_mean_size": 3.2, "mean_absolute_difference_in_changes_between_members_as_percent_of_their_mean_size": 9.3}}}, {"quantity": "the threshold at 0 K of dissociative ionisation, in eV", "methods_and_checks": ["A threshold is the least energy that an electron has to bring for the parts at rest, with no barrier or resonance calculated, and a negative one means that the step gives out energy. Single points in PySCF, in a triple-zeta basis with diffuse functions (quadruple zeta for CCSD(T)), on ωB97X-D3(BJ) structures, with a shared spin–orbit shift and, unless the value is vertical, zero-point energy. A member may never have been made. Each ion has the lowest form that any start reached. Other isomers weren't searched for, and may lie lower. The check that follows covers only the members that are marked as within it. On 16 measured thresholds of dissociative ionisation (of halomethanes, three hydrides and three carbonyls), ωB97M-V is off by a mean of 0.25 eV (2.1%), which passes the limit of 3% that was set beforehand, as do its trends."], "members": [{"member": "e⁻ + PH2F → PH2⁺ + F + 2 e⁻", "ωB97M-V": 14.47, "PBE0-D3(BJ)": 14.58, "r²SCAN-D4": 14.76, "B2GP-PLYP-D3(BJ)": 14.46, "CCSD(T)": 14.5}, {"member": "e⁻ + PHF2 → PHF⁺ + F + 2 e⁻", "ωB97M-V": 14.47, "PBE0-D3(BJ)": 14.55, "r²SCAN-D4": 14.7, "B2GP-PLYP-D3(BJ)": 14.48, "CCSD(T)": 14.52}, {"member": "e⁻ + PF3 → PF2⁺ + F + 2 e⁻", "ωB97M-V": 14.38, "PBE0-D3(BJ)": 14.45, "r²SCAN-D4": 14.55, "B2GP-PLYP-D3(BJ)": 14.4, "CCSD(T)": 14.46}], "agreement": {"margin": 0.05, "all methods": {"on_each_member's_sign": {"agree": 3, "disagree": 0}, "on_each_pair's_order": {"agree": 1, "disagree": 0, "too_close_to_tell": 2}}, "PBE0-D3(BJ) against ωB97M-V": {"on_each_member's_sign": {"agree": 3, "disagree": 0}, "on_each_pair's_order": {"agree": 2, "disagree": 0, "too_close_to_tell": 1}, "mean_difference": 0.0867, "mean_absolute_difference_as_percent_of_the_mean_size": 0.6, "mean_absolute_difference_in_changes_between_members_as_percent_of_their_mean_size": 44.4}, "r²SCAN-D4 against ωB97M-V": {"on_each_member's_sign": {"agree": 3, "disagree": 0}, "on_each_pair's_order": {"agree": 2, "disagree": 0, "too_close_to_tell": 1}, "mean_difference": 0.23, "mean_absolute_difference_as_percent_of_the_mean_size": 1.6, "mean_absolute_difference_in_changes_between_members_as_percent_of_their_mean_size": 133.3}, "B2GP-PLYP-D3(BJ) against ωB97M-V": {"on_each_member's_sign": {"agree": 3, "disagree": 0}, "on_each_pair's_order": {"agree": 2, "disagree": 0, "too_close_to_tell": 1}, "mean_difference": 0.00667, "mean_absolute_difference_as_percent_of_the_mean_size": 0.1, "mean_absolute_difference_in_changes_between_members_as_percent_of_their_mean_size": 33.3}, "CCSD(T) against ωB97M-V": {"on_each_member's_sign": {"agree": 3, "disagree": 0}, "on_each_pair's_order": {"agree": 1, "disagree": 0, "too_close_to_tell": 2}, "mean_difference": 0.0533, "mean_absolute_difference_as_percent_of_the_mean_size": 0.4, "mean_absolute_difference_in_changes_between_members_as_percent_of_their_mean_size": 55.6}}}, {"quantity": "the threshold at 0 K of dissociative attachment, with the electron on what remains, in eV", "methods_and_checks": ["A threshold is the least energy that an electron has to bring for the parts at rest, with no barrier or resonance calculated, and a negative one means that the step gives out energy. Single points in PySCF, in a triple-zeta basis with diffuse functions (quadruple zeta for CCSD(T)), on ωB97X-D3(BJ) structures, with a shared spin–orbit shift and, unless the value is vertical, zero-point energy. A member may never have been made. Each ion has the lowest form that any start reached. Other isomers weren't searched for, and may lie lower. Thresholds of attachment aren't checked against measurements."], "members": [{"member": "e⁻ + PH2F → PH2⁻ + F", "ωB97M-V": 3.57, "PBE0-D3(BJ)": 3.44, "r²SCAN-D4": 3.48, "B2GP-PLYP-D3(BJ)": 3.56, "CCSD(T)": 3.49}, {"member": "e⁻ + PHF2 → PHF⁻ + F", "ωB97M-V": 4.2, "PBE0-D3(BJ)": 4.09, "r²SCAN-D4": 4.18, "B2GP-PLYP-D3(BJ)": 4.2, "CCSD(T)": 4.17}, {"member": "e⁻ + PF3 → PF2⁻ + F", "ωB97M-V": 4.89, "PBE0-D3(BJ)": 4.79, "r²SCAN-D4": 4.93, "B2GP-PLYP-D3(BJ)": 4.88, "CCSD(T)": 4.91}], "agreement": {"margin": 0.05, "all methods": {"on_each_member's_sign": {"agree": 3, "disagree": 0}, "on_each_pair's_order": {"agree": 3, "disagree": 0}}, "PBE0-D3(BJ) against ωB97M-V": {"on_each_member's_sign": {"agree": 3, "disagree": 0}, "on_each_pair's_order": {"agree": 3, "disagree": 0}, "mean_difference": -0.113, "mean_absolute_difference_as_percent_of_the_mean_size": 2.7, "mean_absolute_difference_in_changes_between_members_as_percent_of_their_mean_size": 2.3}, "r²SCAN-D4 against ωB97M-V": {"on_each_member's_sign": {"agree": 3, "disagree": 0}, "on_each_pair's_order": {"agree": 3, "disagree": 0}, "mean_difference": -0.0233, "mean_absolute_difference_as_percent_of_the_mean_size": 1.2, "mean_absolute_difference_in_changes_between_members_as_percent_of_their_mean_size": 9.8}, "B2GP-PLYP-D3(BJ) against ωB97M-V": {"on_each_member's_sign": {"agree": 3, "disagree": 0}, "on_each_pair's_order": {"agree": 3, "disagree": 0}, "mean_difference": -0.00667, "mean_absolute_difference_as_percent_of_the_mean_size": 0.2, "mean_absolute_difference_in_changes_between_members_as_percent_of_their_mean_size": 0.8}, "CCSD(T) against ωB97M-V": {"on_each_member's_sign": {"agree": 3, "disagree": 0}, "on_each_pair's_order": {"agree": 3, "disagree": 0}, "mean_difference": -0.03, "mean_absolute_difference_as_percent_of_the_mean_size": 1.0, "mean_absolute_difference_in_changes_between_members_as_percent_of_their_mean_size": 7.6}}}]}